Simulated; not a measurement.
{"formula": "ZrV2Te6", "space_group": "C2/m", "property": "band gap", "method": {"name": "HSE06, without phonons or spin–orbit coupling", "program": "dft", "known_error": "In our tests HSE06 left no gap in two magnets that are measured to have one of about 1 eV or more."}, "notes": ["The calculation keeps the crystal's symmetry, so it could miss a gap that needs orbitals or charges to order, or atoms to pair.", "The remaining notes are on the crystal's structure and ground state.", "r²SCAN+rVV10 can give a metal moments that are too large, or that the real one lacks, and can choose the wrong order."], "caution": "The crystal's structure or ground state is in some doubt; see the notes after the results.", "structure": {"cell": {"a": 14.754, "b": 3.743, "c": 9.378, "beta": 106.87}, "sites": [["Zr", "2a", 0, 0, 0], ["V", "4i", 0.3447, 0, 0.6809], ["Te", "4i", 0.0211, 0, 0.3162], ["Te", "4i", 0.2979, 0, 0.3732], ["Te", "4i", 0.3502, 0, 0.9752]], "relaxed_in": "r²SCAN+rVV10", "starting_structure": "a calculated one from the Alexandria database"}, "values": {"band_gap_eV": 0.0}, "ground_state": {"method": "r²SCAN+rVV10", "program": "dft", "energy_above_hull_meV_per_atom": 90, "band_gap_eV": 0.0, "band_gap_with_spin_orbit_eV": 0.0, "magnetic_order": "ferromagnetic", "kind_of_order_is_decided_in_this_method": false}, "notes_on_the_results": {"notes": ["Neither spin has a gap at the Fermi level in HSE06.", "The remaining notes are on the crystal's structure and ground state.", "The magnetic order is undecided, since the lowest states are too close to rank with confidence."]}, "run_times": {"this_property": ["HSE06 single point with band energies, 2 runs (9 atoms, 60 k-points, bands at 12 k-points, spin-polarised): 84 s to 2.5 min each on 16 vCPUs (AMD EPYC).", "PBEsol+U single point, 2 runs (9 atoms, 15 k-points, spin-polarised): 8 to 11 s each on 4 vCPUs (AMD EPYC).", "PBEsol+U search for the lowest filling of the orbitals (9 atoms, 15 k-points, spin-polarised, light settings): 48 s on 4 vCPUs (AMD EPYC).", "Together these used 66 vCPU-minutes."]}}